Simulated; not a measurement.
{"formula": "Ni7PtAs2", "space_group": "I4/mmm", "property": "magnetic moments under pressure", "method": {"name": "r²SCAN, from cells of slightly less and more volume with the shape and atoms relaxed, at 0 K", "program": "dft", "known_error": "In our tests of r²SCAN on three strongly magnetic metals, the net moment's fall with pressure was within 12% of the measured one in two of them, but three times too small in YFe₂, and in 29 crystals whose d ln m/d ln V was 1 or more, another meta-GGA found no magnetic order in half, and typically differed by a factor of two in the rest."}, "notes": ["The values leave out spin–orbit coupling.", "The remaining notes are on the crystal's structure and ground state.", "r²SCAN can give a metal moments that are too large, or that the real one lacks, and can choose the wrong order."], "structure": {"cell": {"a": 3.638, "c": 19.066}, "sites": [["Ni", "2a", 0, 0, 0], ["Ni", "4d", 0, 0.5, 0.25], ["Ni", "8g", 0, 0.5, 0.0961], ["Pt", "2b", 0, 0, 0.5], ["As", "4e", 0, 0, 0.1717]], "relaxed_in": "r²SCAN", "starting_structure": "a calculated one from the Alexandria database"}, "values": {"log_moment_slope_with_log_volume": 5.83, "hydrostatic_bulk_modulus_GPa": 186}, "ground_state": {"method": "r²SCAN", "program": "dft", "energy_above_hull_meV_per_atom": 66, "magnetic_order": "antiferromagnetic"}, "notes_on_the_results": {"notes": ["With 2% less and more volume (steps of 0.02 in ln V), and the shape and atoms relaxed, in the same magnetic order, the pressure changes by +3.89 and −3.54 GPa, which is a bulk modulus of 186 GPa. Each 1% of volume changes a by 0.34% and c by 0.32%.", "The integral of the spin density's size, which is 0.08 μB per atom, changes by −12.79% when squeezed and by +10.52% when stretched, so d ln m/d ln V is 5.83.", "The remaining notes are on the crystal's structure and ground state.", "Spin–orbit coupling takes the ground state's largest spin moment from 0.56 to 0.22 μB."]}, "run_times": {"this_property": ["r²SCAN relaxation in a fixed cell, 7 runs (20 atoms, 405 k-points, spin-polarised): from 1.7 min (3 steps) to 5.1 min (4 steps) on 16 vCPUs, summing to 23 min."]}}